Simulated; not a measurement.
{"formula": "Sc3RhAg2", "space_group": "Cmmm", "property": "electric field gradients and quadrupole couplings", "method": {"name": "r²SCAN", "program": "dft", "known_error": "In our tests on 74 crystals, 83 quadrupole couplings of various elements lay typically 10% from the measured ones, and within 25% four times in five, though small ones can be far off."}, "notes": ["The gradients are for atoms at rest. Vzz is the tensor's principal value of largest size. A coupling is the size of eQVzz/h, for the isotope's tabulated quadrupole moment Q (Stone, IAEA, INDC(NDS)-0833, 2021). A site's number counts its element's sites in the structure's order."], "caution": "Some of these results are doubtful; see the notes after them.", "values": {"sites": {"Sc1": {"Vzz_1e21_V_per_m2": 0.81, "asymmetry": 0.82, "Vzz_axis": "along a", "isotope": "45Sc", "quadrupole_coupling_size_MHz": 4.32, "highest_NQR_line_MHz": 0.858}, "Sc2": {"Vzz_1e21_V_per_m2": 0.55, "asymmetry": 0.24, "Vzz_axis": "towards a neighbouring Ag", "isotope": "45Sc", "quadrupole_coupling_size_MHz": 2.94, "highest_NQR_line_MHz": 0.626}, "Rh": {"Vzz_1e21_V_per_m2": null}, "Ag1": {"Vzz_1e21_V_per_m2": -0.9, "asymmetry": 0.61}, "Ag2": {"Vzz_1e21_V_per_m2": 1.4, "asymmetry": 0.52}, "Ag3": {"Vzz_1e21_V_per_m2": 0.68, "asymmetry": 0.23}}}, "structure": {"cell": {"a": 4.704, "b": 14.084, "c": 6.798}, "sites": [["Sc", "4k", 0, 0, 0.2385], ["Sc", "8n", 0, 0.3285, 0.2332], ["Rh", "4i", 0, 0.1663, 0], ["Ag", "2b", 0.5, 0, 0], ["Ag", "2c", 0.5, 0, 0.5], ["Ag", "4j", 0, 0.1655, 0.5]], "relaxed_in": "r²SCAN", "starting_structure": "a calculated one from the Alexandria database"}, "ground_state": {"method": "r²SCAN", "program": "dft", "energy_above_hull_meV_per_atom": 16, "magnetic_order": "none"}, "notes_on_the_results": {"notes": ["In 10²¹ V/m², Vzz comes out as −0.48 (asymmetry 0.35) at Rh. That isn't given as a value, since it changes much with the k-points.", "At Sc1, a coarser mesh of k-points changes the gradient by 13%.", "At Sc2, a coarser mesh of k-points changes the gradient by 11%.", "At Ag1, Ag2 and Ag3, a coarser mesh of k-points may change the gradient by up to a quarter, or by 0.04 × 10²¹ V/m² where it is small.", "Where the asymmetry is near 1, Vzz's sign and axis say little."]}, "run_times": {"this_property": ["r²SCAN single point with electric field gradients (12 atoms, 900 k-points): 23 s on 16 vCPUs (AMD EPYC).", "r²SCAN single point with electric field gradients (12 atoms, 384 k-points): 37 s on 4 vCPUs (AMD EPYC).", "Together these used 8.6 vCPU-minutes."]}}